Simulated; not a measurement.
{"formula": "BaAu2GeSe4", "space_group": "I222", "property": "piezoelectric response", "method": {"name": "r²SCAN+rVV10, from the Berry phases and stresses of strained cells, the Born charges and the vibrations at Γ, at 0 K, with the response to a field in r²SCAN", "program": "dft", "known_error": "In our tests of r²SCAN on three crystals like wurtzite, d₃₃ was 2 to 20% from the measured one, and a soft crystal's coefficients, or those whose electrons' and atoms' parts largely cancel, can be much further off."}, "notes": ["The coefficients are the independent ones of one domain, in Voigt's notation, with x along a and y in the plane of a and b. e is for a held strain, and d for a free crystal. Both change sign in the inverted crystal.", "The values leave out spin–orbit coupling."], "caution": "Some of these results are doubtful; see the notes after them.", "values": {"largest_longitudinal_e_C_per_m2": null, "largest_longitudinal_d_pC_per_N": null, "largest_shear_d_pC_per_N": null, "size_of_hydrostatic_d_pC_per_N": null, "largest_longitudinal_g_mV_m_per_N": null, "largest_thickness_coupling_k2_percent": null, "largest_shear_thickness_coupling_k2_percent": null, "largest_clamped_film_e31f_C_per_m2": null, "largest_harvesting_figure_GPa": null, "e_C_per_m2": null, "d_pC_per_N": null}, "structure": {"cell": {"a": 6.685, "b": 7.936, "c": 8.295}, "sites": [["Ba", "2a", 0, 0, 0], ["Au", "4j", 0, 0.5, 0.1761], ["Ge", "2c", 0, 0, 0.5], ["Se", "8k", 0.2, 0.1769, 0.6668]], "relaxed_in": "r²SCAN+rVV10", "starting_structure": "a calculated one, made by putting other elements into a structure from the Materials Project or the Crystallography Open Database and relaxing it with the learned potential PET-OMat"}, "ground_state": {"method": "r²SCAN+rVV10", "program": "dft", "energy_above_hull_meV_per_atom": 12, "magnetic_order": "none"}, "notes_on_the_results": {"notes": ["The numbers that follow are only as calculated, and are too unsure to count as results. A small error in the forces would change the coefficients e by more than a quarter, mostly through the vibration at 28 cm⁻¹. That vibration's kinetic energy is 52% Ba, 30% Se and 17% Au.", "Piezoelectric stress coefficients, with x along a and y in the plane of a and b: e₁₄ = 0.16, e₂₅ = −0.17 and e₃₆ = −0.05 C/m². Strain coefficients, for a free crystal, as calculated but too unsure to count: d₁₄ = 31.9, d₂₅ = −14.3 and d₃₆ = −2.7 pC/N.", "Elastic constants, with the atoms free and no field: C₁₁ = 79.6, C₁₂ = 35.3, C₁₃ = 20.4, C₂₂ = 37.4, C₂₃ = 25.5, C₃₃ = 44.0, C₄₄ = 5.2, C₅₅ = 12.1 and C₆₆ = 16.7 GPa.", "The longitudinal e is largest in size along (x, y, z) = (0.58, 0.58, 0.58), at −0.02 C/m². Of that, −0.21 comes from the electrons with the atoms held, and +0.19 from the atoms' shifts, to which the vibration at 28 cm⁻¹ (52% Ba, 30% Se and 17% Au, by kinetic energy) gives +0.15.", "A plate's most nearly longitudinal thickness vibration has a coupling k² of under 0.1%, however the plate is cut. A shear thickness vibration's k² is up to 0.8%, with the normal along (x, y, z) = (0.00, 0.64, 0.77). Its motion is along (x, y, z) = (1.00, 0.00, 0.00), with an e of 0.11 C/m² in size and a stiffness at zero field of 13.9 GPa. The static permittivity along that normal is 11.8.", "In a film that its substrate holds in the plane, the transverse coefficient e₃₁,f, which is the charge on its faces for a stretch in the plane, is up to 0.18 C/m² in size, with the film's normal along (x, y, z) = (0.80, 0.48, 0.37). With that normal, e₃₁,f is +0.18 C/m² for a stretch along (x, y, z) = (0.60, −0.55, −0.58), against −0.14 for one across that. Of the +0.18, −0.07 comes from the electrons with the atoms held, and +0.25 from the atoms' shifts, to which the vibration at 28 cm⁻¹ (52% Ba, 30% Se and 17% Au, by kinetic energy) gives +0.21. The harvesting figure e₃₁,f²/ε is up to 0.27 GPa, with the normal along (x, y, z) = (0.78, 0.43, 0.46), where the film's relative permittivity is 13.4.", "The strain coefficients d are too unsure to count one by one, since together they would change by more than a quarter with C₁₁, C₂₂, … C₆₆ each 1 GPa stiffer and the vibrations stiffer by their likely error. Most of that change comes from the vibrations, the lowest of which is at 28 cm⁻¹. So stiffened, the largest longitudinal d would be 0.0 pC/N, a plate's largest voltage coefficient g would be 0.1 mV m/N and the largest shear coefficient would be 14.5 pC/N. The crystal isn't polar, so an equal pressure on all sides gives no polarisation.", "Those oversensitive figures came out as follows: the largest longitudinal d 2.9 pC/N, a plate's largest g 24.7 mV m/N and the largest shear coefficient 31.9 pC/N.", "The electrons' and the atoms' parts largely cancel, so e and the figures that follow from it are rough.", "The remaining notes are on the crystal's structure and ground state.", "At its size, the gap in r²SCAN+rVV10 is typically 20 to 40% too narrow, by our tests, and can be under half the real one."]}, "run_times": {"this_property": ["r²SCAN+rVV10 finite-difference Γ-point phonons with their ground state, 2 runs (8 atoms): 92 s (192 k-points) and 4.5 min (9×9×9 k-mesh) on 16 vCPUs (AMD EPYC).", "r²SCAN DFPT permittivity and Born charges with their ground state (8 atoms, 192 k-points, 8×8×8 k-mesh for the density and further k-points of its own for the field's response): 3.2 min on 4 vCPUs (Intel Xeon 6975P-C).", "r²SCAN+rVV10 single point with Berry-phase polarisation (8 atoms, 7×7×7 k-mesh): 38 s on 4 vCPUs (AMD EPYC).", "r²SCAN+rVV10 single point with Berry-phase polarisation, 6 runs (8 atoms, 7×7×7 k-mesh): 8 to 21 s each on 16 vCPUs (AMD EPYC), summing to 1.7 min.", "Together these used 2.3 vCPU-hours."]}}